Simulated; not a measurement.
{"formula": "Yb2CdS4", "space_group": "Fd-3m", "property": "a calculation that gave no result", "of": "relaxed structure and ground state", "method": {"name": "r²SCAN-L", "program": "VASP 6.6.1", "in_general": "The crystal is relaxed with density functional theory in VASP, a plane-wave PAW code, using r²SCAN-L, a meta-GGA functional that takes the density's Laplacian in place of the orbitals' kinetic energy, with spin. DFT starts from a learned potential's guess (PET-MAD or PET-OMat) where that lies near the starting structure, and from the starting structure too where the guess goes far. A few collinear magnetic orders are tried wherever a moment survives, and the relaxation keeps the starting symmetry unless such an order lowers it. All this is at 0 K, for perfectly ordered crystals, without zero-point energy, spin–orbit coupling, a Hubbard U or long-range dispersion forces. VASP gives the energies, forces and stresses, and our own optimiser moves the atoms and the cell, with the stress corrected for the finite cutoff. With moments it converges badly in VASP at these settings. In our tests on 16 small magnets a tenth of its runs failed, and only four crystals had a result after four or more hours on 16 CPUs. Four elements that it doesn't take here converged in it to energies that seem too low by over 0.1 eV per atom, and a compound could do the same."}, "notes": ["Its times may leave out other runs that it had begun."], "structure": {"relaxed_in": null, "starting_structure": "a calculated one from the Materials Project", "before_relaxation": {"space_group": "Fd-3m", "origin_choice": 2, "cell": {"a": 11.348}, "sites": [["Yb", "16c", 0, 0, 0], ["Cd", "8b", 0.375, 0.375, 0.375], ["S", "32e", 0.2451, 0.2451, 0.2451]]}}, "notes_on_the_results": {"notes": ["The electrons settled in another state when the bands were calculated."]}, "run_times": {"this_calculation": ["VASP, r²SCAN-L single point, 9 runs (14 atoms, light settings): from 5.0 min (4×4×4 k-mesh) to 2.3 h (3×3×3 k-mesh, spin-polarised) on 4 vCPUs, summing to 9.0 h.", "VASP, r²SCAN-L single point, 5 runs (spin-polarised): from 13 min (14 atoms, 5×5×5 k-mesh) to 3.8 h (28 atoms, 32 k-points, light settings) on 16 vCPUs (AMD EPYC), summing to 9.1 h.", "The learned potential PET-OMat, finite-difference Hessian to precondition DFT's relaxation, 6 runs: from 9 s to 13 s (both of those: 14 atoms) on 4 vCPUs (AMD EPYC), summing to 68 s.", "VASP, r²SCAN-L relaxation, 2 runs (14 atoms, spin-polarised): 63 min (4×4×4 k-mesh, 4 steps) and 75 min (5×5×5 k-mesh, 9 steps) on 16 vCPUs (AMD EPYC).", "VASP, r²SCAN-L relaxation, 2 runs (14 atoms, spin-polarised): 35 min (75 k-points, 4 steps) and 42 min (5×5×5 k-mesh, 5 steps) on 32 vCPUs.", "VASP, r²SCAN-L single point, with its SCF unconverged, 10 runs (14 atoms, spin-polarised): from 49 min (4×4×4 k-mesh, light settings) to 1.9 h (5×5×5 k-mesh) on 16 vCPUs, summing to 12 h.", "VASP, r²SCAN-L single point, with its SCF unconverged, 3 runs (14 atoms, 3×3×3 k-mesh, spin-polarised, light settings): 89 min to 2.3 h each on 4 vCPUs, summing to 6.0 h.", "VASP, check of an input that wasn't run, unfinished, 6 runs: 1 to 2 s each on 16 vCPUs, summing to 11 s.", "VASP, check of an input that wasn't run, unfinished, 2 runs: 2 s each on 4 vCPUs (AMD EPYC).", "VASP, check of an input that wasn't run, unfinished: 1 s on 32 vCPUs (Intel Xeon).", "VASP, r²SCAN-L relaxation, with its SCF unconverged (14 atoms, 75 k-points, spin-polarised): 83 min on 32 vCPUs (Intel Xeon).", "VASP, r²SCAN-L relaxation, with its SCF unconverged, 2 runs (14 atoms, 75 k-points, spin-polarised): 62 min each on 16 vCPUs (AMD EPYC).", "VASP, r²SCAN-L relaxation, unfinished (28 atoms, 36 k-points, spin-polarised): 5.0 h on 32 vCPUs (Intel Xeon).", "VASP, r²SCAN-L single point, unfinished (28 atoms, 64 k-points, spin-polarised): 6.0 h on 16 vCPUs (AMD EPYC).", "VASP, r²SCAN-L single point with band energies, 2 runs (14 atoms, 5×5×5 k-mesh, bands at 92 k-points, spin-polarised): 21 to 31 min each on 32 vCPUs (AMD EPYC).", "Together these used 840 vCPU-hours."]}}